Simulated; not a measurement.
{"formula": "Sr2ScAsO6", "space_group": "Fm-3m", "property": "band gap", "method": {"name": "HSE06, without phonons or spin–orbit coupling, but for the values that name the coupling", "program": "dft"}, "values": {"band_gap_eV": 5.25, "gap_type": "indirect", "valence_top_at": "Γ", "conduction_bottom_at": "X", "least_direct_gap_eV": 5.33, "least_direct_gap_at": "X", "band_gap_with_spin_orbit_eV": 5.25}, "structure": {"cell": {"a": 7.811}, "sites": [["Sr", "8c", 0.25, 0.25, 0.25], ["Sc", "4a", 0, 0, 0], ["As", "4b", 0.5, 0.5, 0.5], ["O", "24e", 0.265, 0, 0]], "relaxed_in": "r²SCAN", "starting_structure": "a calculated one from the Alexandria database"}, "ground_state": {"method": "r²SCAN", "program": "dft", "energy_above_hull_meV_per_atom": 28, "band_gap_eV": 4.0, "magnetic_order": "none"}, "notes_on_the_results": {"notes": ["Spin–orbit coupling doesn't change the gap in r²SCAN on this structure, and so is taken not to change HSE06's."], "on_the_method": {"known_error": "In our tests on crystals other than halides to which it gave 4 to 6 eV, HSE06 missed 14 measured band gaps by 0.4 eV on average, nearly always too narrow, and 28 edges of absorption by as much, either way."}}, "run_times": {"this_property": ["HSE06 single point (10 atoms, 4×4×4 k-mesh): 10 s on 16 vCPUs (AMD EPYC).", "r²SCAN+SOC single point with band energies (10 atoms, 4×4×4 k-mesh, with a search for the band edges over many further k-points): 8 s on 16 vCPUs (AMD EPYC).", "Together these used 4.8 vCPU-minutes.", "Of these, the runs added for a study of the band edges with spin–orbit coupling (methods run: r²SCAN+SOC) used 2.1 vCPU-minutes.", "A calculation may also rest on runs that weren't added for it."]}}